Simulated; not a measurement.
{"formula": "Ta5NbRh2", "space_group": "P-4m2", "property": "electric field gradients and quadrupole couplings", "method": {"name": "r²SCAN", "program": "dft", "known_error": "In our tests on 74 crystals, 83 quadrupole couplings of various elements lay typically 10% from the measured ones, and within 25% four times in five, though small ones can be far off."}, "notes": ["The gradients are for atoms at rest. Vzz is the tensor's principal value of largest size. A coupling is the size of eQVzz/h, for the isotope's tabulated quadrupole moment Q (Stone, IAEA, INDC(NDS)-0833, 2021). A site's number counts its element's sites in the structure's order.", "Spin–orbit coupling is left out, which can move the gradients at and beside Ta. In our tests it moved some heavy elements' by next to nothing, and Bi's in Bi₂Se₃ by over half."], "caution": "Some of these results are doubtful; see the notes after them.", "values": {"sites": {"Ta1": {"Vzz_1e21_V_per_m2": 21.2, "asymmetry": 0.0, "isotope": "181Ta", "quadrupole_coupling_size_MHz": 1626, "highest_NQR_line_MHz": 348}, "Ta2": {"Vzz_1e21_V_per_m2": 17.4, "asymmetry": 0.17, "isotope": "181Ta", "quadrupole_coupling_size_MHz": 1334, "highest_NQR_line_MHz": 285}, "Nb": {"Vzz_1e21_V_per_m2": 9.69, "asymmetry": 0.0, "Vzz_axis": "along c (towards a neighbouring Ta)", "isotope": "93Nb", "quadrupole_coupling_size_MHz": 75.0, "highest_NQR_line_MHz": 12.5}, "Rh": {"Vzz_1e21_V_per_m2": 0.85, "asymmetry": 0.4}}}, "structure": {"cell": {"a": 5.149, "c": 5.123}, "sites": [["Ta", "1a", 0, 0, 0], ["Ta", "4k", 0.2503, 0.5, 0.2496], ["Nb", "1d", 0, 0, 0.5], ["Rh", "2g", 0, 0.5, 0.7516]], "relaxed_in": "r²SCAN", "starting_structure": "a calculated one from the Open Quantum Materials Database"}, "ground_state": {"method": "r²SCAN", "program": "dft", "energy_above_hull_meV_per_atom": 0, "magnetic_order": "none"}, "notes_on_the_results": {"notes": ["By Löwdin's projections, Nb's d orbitals hold 4.36 electrons, and dxy + dx²−y² − (dxz + dyz)/2 − dz² is −0.42, with z along the axis of Vzz. These counts move charge from anions to cations, so they compare only between sites with like neighbours, and to about 0.03 electron. A positive imbalance makes Vzz more positive, but uneven p orbitals, which aren't counted, often outweigh it.", "At Ta1, Ta2 and Rh, a coarser mesh of k-points may change the gradient by up to a quarter, or by 0.04 × 10²¹ V/m² where it is small."]}, "run_times": {"this_property": ["r²SCAN single point with electric field gradients (8 atoms, 2,816 k-points): 25 s on 16 vCPUs (AMD EPYC).", "r²SCAN single point with electric field gradients (8 atoms, 1,372 k-points): 48 s on 4 vCPUs (AMD EPYC).", "r²SCAN single point (8 atoms, 640 k-points): 28 s on 4 vCPUs (AMD EPYC).", "Together these used 12 vCPU-minutes."]}}